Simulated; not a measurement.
{"formula": "YAl7N8", "space_group": "Cm", "property": "point defect", "of": {"defect": "O on N's site", "site": ["N", "4b", 0.0348, 0.2706, 0.1953]}, "method": {"name": "r²SCAN supercell at one k-point, searched from several starting structures in PBEsol, corrected for its size, and set against HSE06's band edges", "program": "VASP 6.6.1, with our DFT code for the band edges and the permittivity, and pydefect 0.10.1 for the correction", "known_error": "Twenty donors' levels were 0.15 eV from measured ones on average, but the seven deeper than 0.1 eV were 0.4 off and the worst 1.4; formation energies were 0.5 eV off for Schottky and Frenkel pairs, nearly all in halides, and a like calculation of neutral oxygen vacancies was 0.8 eV off."}, "notes": ["The remaining notes are on the crystal's structure and ground state.", "The gap in r²SCAN is typically 20 to 30% too narrow, by our tests."], "caution": "Some of these results are doubtful; see the notes after them.", "structure": {"cell": {"a": 10.182, "b": 6.377, "c": 7.505, "beta": 132.21}, "sites": [["Y", "2a", 0, 0, 0], ["Al", "2a", 0.0957, 0, 0.6747], ["Al", "2a", 0.5066, 0, 0.017], ["Al", "2a", 0.5782, 0, 0.6701], ["Al", "4b", 0.2526, 0.2555, 0.5069], ["Al", "4b", 0.3453, 0.2474, 0.1841], ["N", "2a", 0.219, 0, 0.0078], ["N", "2a", 0.285, 0, 0.6752], ["N", "2a", 0.7011, 0, 0.0124], ["N", "2a", 0.7467, 0, 0.6391], ["N", "4b", 0.0348, 0.2706, 0.1953], ["N", "4b", 0.4445, 0.2547, 0.5126]], "relaxed_in": "r²SCAN", "starting_structure": "an ordered model of a disordered alloy, made by putting other elements into a structure from the Materials Project or the Crystallography Open Database and relaxing it with the learned potential PET-OMat"}, "values": {"host_band_gap_eV": 4.53, "stable_charges": null, "transition_levels": [{"charges": "+1/0", "above_valence_band_eV": null, "below_conduction_band_eV": null}, {"charges": "0/-1", "above_valence_band_eV": null, "below_conduction_band_eV": null}], "formation_energy_with_fermi_level_at_valence_band_top_eV": {"+1": -2.37, "0": null, "-1": 5.89, "-2": 10.82}, "formation_energy_with_fermi_level_in_mid_gap_eV": -0.1, "growth_for_these_energies": {"favours_the_defect": "most", "chemical_potentials_from_elements_at_0_K_eV": {"O": -5.47, "N": -2.45}, "in_equilibrium_with": ["the phases into which the crystal would decompose, in its place", "solid AlN from the Materials Project", "solid Y₆ON₅ from Alexandria"]}, "unpaired_electrons": {"+1": 0, "0": 1, "-1": 0}}, "ground_state": {"method": "r²SCAN", "program": "our DFT code", "energy_above_hull_meV_per_atom": 152, "magnetic_order": "none"}, "notes_on_the_results": {"notes": ["Charges from +1 to −3 were calculated, in a supercell of 64 atoms whose images lie 9.8 Å apart. There, at one mean-value k-point, away from Γ, VASP relaxed 20 defect structures with PBEsol, and then, with r²SCAN, the best at each charge that the defect held. A relaxation stops, often at its first step in the second functional, once it is predicted to gain under 4 meV more in the first or 8 meV in the second, and that gain is counted. One that runs out of steps may have up to 50 meV left. The size correction (after Kumagai and Oba) uses a static permittivity of 8.8 to 10.2 by axis. Of three sites it is on the one that is lowest at a charge of +1, by 0.23 and 0.60 eV in PBEsol. Its other charges were started only there, and on another site its levels may differ. Of the six sites that N has, only three were calculated.", "Aligned by the mean electrostatic potential, HSE06's valence-band top lies 0.70 eV below r²SCAN's, and its conduction-band bottom 0.02 eV above r²SCAN's, whose gap is 3.80 eV with the supercell's settings. Unless it is said below, a deep level stays put while those edges move, so its depth changes by that edge's shift.", "The charges' crossing (+1/−1) lies 4.13 eV above the valence-band top.", "At a charge of +1, it has 3 Al at 1.89 to 1.92 Å and 1 Y at 2.16 Å, where N had 3 Al at 1.85 to 1.88 Å and 1 Y at 2.13 Å. At a charge of −1, it has 2 Al at 1.75 to 1.79 Å and 1 Y at 2.15 Å, where N had 3 Al at 1.85 to 1.88 Å and 1 Y at 2.13 Å, and lies 1.2 Å off the site. At a charge of 0 the defect has the localised electron. 30% of its orbital is on one Y, with 18% on one Al, 12% on one O and 20% in all on two N nearby. The Y's 4 bonds to N, of 2.12 to 3.04 Å, lengthen by between 0.00 and 0.09 Å, and its bond to O, of 2.16 Å, shortens by 0.02 Å.", "These energies put the crystal 152 meV per atom above its competing phases of other formulas, so it is taken as level with them, which narrows the chemical potentials' range or fixes them.", "The following capture's numbers are only for information, and aren't settled, since the energy of one of its two charges isn't. At a charge of 0 the defect can capture a hole from the valence-band top, which frees 3.88 eV. The atoms then move, by 2.9 amu^½ Å in mass-weighted distance, and give 1.57 eV to phonons, so the emission peaks at 2.31 eV. Of that relaxation, 0.24 eV is the correction for the cell's size, mostly for the ions' polarisation beyond it. The motion and its forces are only those within the cell. By the forces that set off that motion, the phonons' mean energy is 55 meV, and so the Huang–Rhys factor is 29. That makes the band 0.69 eV wide at half its height in the cold, and 0.78 eV at 300 K. The two states' parabolas cross 0.85 eV up, which is the classical barrier to capture without light. Any error in HSE06's gap passes into these energies.", "At a charge of 0 the electron is loosely trapped. In our tests such ones came out up to 1.1 eV deeper than in HSE06, so that charge's energy and levels aren't settled.", "These numbers aren't settled, and are only for information. The charges that came out stable are +1, 0 and −1. With the Fermi level at the valence-band top, the formation energy came out at 1.51 eV at a charge of 0. A localised carrier's energy is from an orbital of the distorted cell without it, and moves with its band edge from r²SCAN to HSE06. Counted from the valence-band top, the runs put the level (+1/0) at 3.88 eV and the level (0/−1) at 4.37 eV.", "With the Fermi level at the valence-band top, the formation energy is 16.11 eV at a charge of −3. By these runs that charge is never stable, and in a larger cell the defect may not keep it.", "N₂ and O₂ are taken as no richer than at 1000 K and 1 bar, and all else is at 0 K. With the Fermi level less than 2.37 eV above the valence-band top its energy is below zero, so it would form until it had pushed the Fermi level back. No growth is in equilibrium with so unstable a crystal. Its own atoms' chemical potentials are on average 0.15 eV higher than those that are used, and one element's may be several times that, which would shift the formation energies, but not the levels.", "Only the nearest neighbours are listed, so longer bonds may be left out. HSE06 often makes so wide a gap too narrow, by a few tenths of an eV or, in the widest, by over 2 eV, so levels may lie further from one edge or both than is given, and one just inside the true gap may be missed. The edges' error also passes into the formation energies of charged states, and of those with a shallow or localised carrier."]}, "run_times": {"this_property": ["Our DFT code, r²SCAN single point (16 atoms, 45 k-points): 6 s on 4 vCPUs (AMD EPYC).", "Our DFT code, HSE06 single point with band energies (16 atoms, 3×3×3 k-mesh, bands at 1 k-point): 25 s on 16 vCPUs (AMD EPYC).", "Our DFT code, r²SCAN single point with band energies (16 atoms, 108 k-points, bands at 4 k-points): 12 s on 4 vCPUs (AMD EPYC).", "Our DFT code, r²SCAN DFPT Γ-point phonons, permittivity and Born charges with their ground state (16 atoms, 45 k-points, 45-point k-mesh for the density and further k-points of its own for the field's response): 26 s on 16 vCPUs (AMD EPYC).", "pydefect, finite-size charge corrections, 26 runs: 2 to 3 s each on 4 vCPUs (AMD EPYC), summing to 65 s.", "Its runs, timed or not, include those on the perfect crystal, and any on an element, but not those behind its hull of competing phases."]}}